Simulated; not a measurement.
{"title": "β-hydride elimination, on hydroxylated anatase TiO₂(001), with 4.7 terminal OH per nm²: first Ti(NMe₂)₄ binds at O–H and loses NMe₂ as HNMe₂; and in this step the grafted group's NMe₂ gives a hydrogen to the central atom and leaves", "sort": "β-hydride elimination", "process": "Steps of this sort occur in a precursor's thermal decomposition, as in chemical vapour deposition. These molecules and this surface are one of many combinations that were calculated for comparison, and need not be a working process.", "equation": "O–Ti(NMe₂)₃* → O–TiH(NMe₂)₂* + MeN=CH₂", "notation": "A star marks what is bound to the surface. The atoms before a grafted atom count the surface's hydrogens that its ligands have taken, and it may be bonded to more. NMe₂ is dimethylamido.", "surface": "hydroxylated anatase TiO₂(001), with 4.7 terminal OH per nm², carrying the product of O–H* + Ti(NMe₂)₄ → O–Ti(NMe₂)₃* + HNMe₂. Its Ti atom is bonded to one O of the face's own", "molecules": ["Ti(NMe₂)₄, tetrakis(dimethylamido)titanium (TDMAT)"], "series": [{"series": "on several surfaces: first Ti(NMe₂)₄ binds at X–H and loses NMe₂ as HNMe₂; and in this step the grafted group's NMe₂ gives a hydrogen to the central atom and leaves", "what_changes": "the surface", "here": "hydroxylated anatase TiO₂(001), with 4.7 terminal OH per nm²"}, {"series": "on hydroxylated anatase TiO₂(001), with 4.7 terminal OH per nm²: first TiL₄ binds at O–H and loses L as HL; and in this step the grafted group's L gives a hydrogen to the central atom and leaves", "what_changes": "the ligand L", "here": "NMe₂"}], "method": {"slab": "The slab was cut from the bulk crystal, with 4 trilayers, of which the lowest 2 are held. Split water has opened every third row of its Ti–O–Ti bridges, at places that were sought with the learned potential PET-MAD and ranked in r²SCAN+rVV10. Its back has the same ending, which is held too. The cell has r²SCAN+rVV10's own lattice constants. The spacing of the opened rows is this cell's, and the slab leaves out the real clean face's reconstruction. One OH in six gives no hydrogen bond. For this record DFT relaxed all but the 63 held atoms of the slab's 153 (Ti₃₇C₆H₂₉N₃O₇₈), in a periodic cell of 11.33 by 11.33 Å at 90° (1.28 nm²) that is 30 Å high.", "dft": "Plane-wave PAW DFT in our DFT code, with a cutoff of 540 eV (around which the plane waves fade out), a 2×2 mesh of k-points shifted from Γ by 0.5 and 0.5 of a step, Gaussian smearing of 0.01 eV and a dipole correction. Each gas is one molecule in a box, at the same cutoff. Structures were converged on r²SCAN+rVV10's own forces, to 0.03 eV/Å unless a doubt says otherwise, by our optimiser, in which a learned potential only chooses the next point. Each energy is then a single point with a search for lower electronic states, magnetic ones included. The values in HSE06-D3(BJ), rev-vdW-DF2 and RPBE are such single points on r²SCAN+rVV10's structures, and not those methods' own minima or saddles. RPBE has no dispersion term, so can put a state that dispersion binds, as it does a large adsorbed molecule, far too high.", "search": "Paths were searched with the potential PET-MAD (PET-MAD-S 1.6, learned from r²SCAN without spin), with D3(BJ) added. From 6 choices of reacting atoms it relaxed 299 poses with the bonds half made, tried to climb from 42 of them to saddles, and drove the bonds from 20 other starts, and found 22 paths, repeats included. The choices were of these sorts: from a CH₃ bonded to one N; from a CH₃ bonded to one N and one Ti. A second learned potential made 161 further searches for saddles. 9 of the lowest paths were then tried in DFT. The record gives one that runs downhill from the gas if there is one, and otherwise the lowest, preferring those without side reactions. Each saddle has a negative curvature in DFT, and was followed down on both sides. A lower path, or another reaction altogether, may exist.", "zero_point_terms": "They are harmonic, from the vibrations of 13 atoms at and around the reacting bonds, with all the others held. Each is for r²SCAN+rVV10's own states, and needn't suit a method whose value is between others.", "warnings": "The optimiser's points go through the program's interface for dynamics, which can warn of a trajectory's energy whenever the search jumps to an unrelated structure. A real change of electronic state at a given structure shows against its single point, and is then listed as a doubt."}, "known_errors": ["This sort of step hasn't been checked against measurements. Where 17 of our saddles' energies from the gas were set against experiments, mostly for small molecules on silicon and metals, r²SCAN+rVV10 was off by 0.38 eV on average (70% of their mean size), and too low in 16. On the same structures the error was 0.30 eV (55%) in rev-vdW-DF2, 0.28 eV (51%) in RPBE.", "In 97 random steps of this kind, searched with one potential, a second search with twice the tries found a path more than 0.1 eV lower, or one with no barrier, in 16, where barriers averaged 0.9 eV. Three slower ones hadn't ended, and neither search can find a mechanism that wasn't among its routes.", "On our structures, mostly of non-metals, VASP's single points repeated 133 of r²SCAN+rVV10's barriers to 0.008 eV on average (1% of their mean size), and 159 reaction energies to 0.012 eV (1%). A finer k-mesh moved such values by under 0.01 eV on average (under 1%), and by 0.17 eV at most.", "Energies are electronic ones, extrapolated to no smearing, with no zero-point, thermal or entropy terms and no spin–orbit coupling. They hold for this slab and coverage, and the slab's size wasn't varied for this case."], "doubts": ["Some of these results are doubtful; see the notes after them."], "reacting_bonds": {"site_and_mechanism": "from a CH₃ bonded to one N", "bonds_to_form": ["Ti126–H139"], "bonds_to_break": ["C136–H139"], "bonds_free_to_break_or_stay": ["Ti126–N137"]}, "outcome": "One saddle was found on the path. The path's largest rise is from the surface before the step to the products apart.", "values": [{"quantity": "barrier", "definition": "The energy of the saddle less that of the surface before the step. The path itself starts 0.12 eV above the latter, and no barrier between those two was calculated.", "eV": {"r²SCAN+rVV10": 2.15, "HSE06-D3(BJ)": 2.25, "rev-vdW-DF2": 2.08, "RPBE": 2.25}, "agreement": "The slab's 3 methods with dispersion span 0.17 eV, or 8% of r²SCAN+rVV10's value.", "zero_point_term_to_add_eV": {"r²SCAN+rVV10": -0.15}}, {"quantity": "reverse barrier", "definition": "The energy of the saddle less that of the path's end.", "eV": {"r²SCAN+rVV10": 0.39, "HSE06-D3(BJ)": 0.45, "rev-vdW-DF2": 0.38, "RPBE": 0.36}, "agreement": "The slab's 3 methods with dispersion span 0.07 eV, or 18% of r²SCAN+rVV10's value.", "zero_point_term_to_add_eV": {"r²SCAN+rVV10": -0.05}}, {"quantity": "largest rise", "definition": "Each method's own largest rise from one state to a later one, between the reactants and the products, among the states that it calculated. In r²SCAN+rVV10 it's from the surface before the step to the products apart.", "eV": {"r²SCAN+rVV10": 2.67, "HSE06-D3(BJ)": 2.64, "rev-vdW-DF2": 2.51, "RPBE": 2.25}, "agreement": "The slab's 3 methods with dispersion span 0.16 eV, or 6% of r²SCAN+rVV10's value.", "zero_point_term_to_add_eV": {"r²SCAN+rVV10": -0.21}}, {"quantity": "reaction energy", "definition": "The energy of the products apart less that of the surface before the step. It's negative where the step releases energy. The surface after was relaxed from this path's end, and may not be in its lowest form.", "eV": {"r²SCAN+rVV10": 2.67, "HSE06-D3(BJ)": 2.64, "rev-vdW-DF2": 2.51, "RPBE": 1.89}, "agreement": "The slab's 3 methods with dispersion agree on the sign, and span 0.16 eV, or 6% of r²SCAN+rVV10's value. RPBE, without dispersion, has the same sign as r²SCAN+rVV10.", "zero_point_term_to_add_eV": {"r²SCAN+rVV10": -0.21}}, {"quantity": "reaction energy to the lowest product found", "definition": "The same equation's energy, to the lowest product of a separate search over sites and conformers, which a learned potential proposed and DFT relaxed. No path to that product was calculated. This case's series take this value. Its route or site, before it relaxed: from a CH₃ bonded to one N and one Ti. In it Ti126 is bonded to H148, O119, N128, N137 and O118; H148 is bonded to Ti126.", "eV": {"r²SCAN+rVV10": 2.21, "HSE06-D3(BJ)": 2.3, "rev-vdW-DF2": 2.09, "RPBE": 1.63}, "agreement": "The slab's 3 methods with dispersion agree on the sign, and span 0.21 eV, or 10% of r²SCAN+rVV10's value. RPBE, without dispersion, has the same sign as r²SCAN+rVV10."}, {"quantity": "reaction energy before anything leaves", "definition": "The energy of the path's end less that of the surface before the step.", "eV": {"r²SCAN+rVV10": 1.75, "HSE06-D3(BJ)": 1.8, "rev-vdW-DF2": 1.7, "RPBE": 1.89}, "agreement": "The slab's 3 methods with dispersion agree on the sign, and span 0.10 eV, or 6% of r²SCAN+rVV10's value. RPBE, without dispersion, has the same sign as r²SCAN+rVV10.", "zero_point_term_to_add_eV": {"r²SCAN+rVV10": -0.1}}, {"quantity": "desorption energy of what leaves", "definition": "The energy of the products apart less that of the path's end. It includes the surface's relaxation afterwards, and no barrier to it was searched for.", "eV": {"r²SCAN+rVV10": 0.92, "HSE06-D3(BJ)": 0.84, "rev-vdW-DF2": 0.81, "RPBE": 0.0}, "agreement": "The slab's 3 methods with dispersion agree on the sign, and span 0.11 eV, or 12% of r²SCAN+rVV10's value.", "zero_point_term_to_add_eV": {"r²SCAN+rVV10": -0.11}}], "rate_constants": {"about": "log₁₀ of rates in s⁻¹ over one saddle at one site, by harmonic transition-state theory. Each takes its method's energies, and r²SCAN+rVV10's quantum vibrations of the atoms that the zero-point terms cover, with those under 50 cm⁻¹ raised to that. The spread is that of the methods with dispersion. It isn't the whole error, since tunnelling, other paths, anharmonic motion and the other atoms' entropy are left out. None is given where a barrier is too low for the theory, or from a molecule that the method binds by under 3kT. They haven't been checked against measurements, and aren't rates of growth or etching.", "tables": [{"of": "From the surface before the step over the saddle. The products lie above this saddle, so the whole step can be far slower.", "rates": [{"celsius": 100, "log10_per_second": {"r²SCAN+rVV10": -14.3, "HSE06-D3(BJ)": -15.6, "rev-vdW-DF2": -13.3, "RPBE": -15.6}, "spread_in_decades": 2.3}, {"celsius": 200, "log10_per_second": {"r²SCAN+rVV10": -8.5, "HSE06-D3(BJ)": -9.6, "rev-vdW-DF2": -7.7, "RPBE": -9.5}, "spread_in_decades": 1.9}, {"celsius": 300, "log10_per_second": {"r²SCAN+rVV10": -4.7, "HSE06-D3(BJ)": -5.6, "rev-vdW-DF2": -4.1, "RPBE": -5.6}, "spread_in_decades": 1.5}, {"celsius": 400, "log10_per_second": {"r²SCAN+rVV10": -2.0, "HSE06-D3(BJ)": -2.8, "rev-vdW-DF2": -1.5, "RPBE": -2.8}, "spread_in_decades": 1.3}]}, {"of": "Backwards from the path's end over the saddle. The molecule can desorb instead, so this doesn't rank gases by how readily they react.", "rates": [{"celsius": 100, "log10_per_second": {"r²SCAN+rVV10": 8.3, "HSE06-D3(BJ)": 7.6, "rev-vdW-DF2": 8.5, "RPBE": null}, "spread_in_decades": 0.9}, {"celsius": 200, "log10_per_second": {"r²SCAN+rVV10": 9.4, "HSE06-D3(BJ)": 8.8, "rev-vdW-DF2": 9.5, "RPBE": null}, "spread_in_decades": 0.7}, {"celsius": 300, "log10_per_second": {"r²SCAN+rVV10": 10.1, "HSE06-D3(BJ)": 9.6, "rev-vdW-DF2": 10.2, "RPBE": null}, "spread_in_decades": 0.6}, {"celsius": 400, "log10_per_second": {"r²SCAN+rVV10": 10.6, "HSE06-D3(BJ)": 10.2, "rev-vdW-DF2": 10.7, "RPBE": null}, "spread_in_decades": 0.5}]}]}, "notes": ["The first search's path had its top at +2.15 eV from the surface before the step in r²SCAN+rVV10, and a saddle at which none of the step's bonds was clearly changing. So the search was repeated from another seed. That gave a path whose saddles and end reach +2.17 eV, and whose last energy, with any further reactions, is +2.69 eV. It was less sound or not clearly better, so this record gives the first. The first's last energy is +2.67 eV."], "states": {"about": "All of these are r²SCAN+rVV10's, unless a key names another method. An atom's number is its place in the cell, and a bonded neighbour is any atom within about 1.3 times the sum of the covalent radii, which at a saddle can be a mere contact. Energies count from the surface before the step, with any arriving gas far away. An imaginary wavenumber is from DFT's curvature along a direction that the optimiser's model gave, so its size is a lower limit. Stiff vibrations are the harmonic ones above 1300 cm⁻¹, of the atoms around the reacting bonds alone. A slab's gap and edges are those of the whole thin slab at its k-points, surface states and underside included, so they aren't the material's own. Those points omit Γ, so they can overstate even the slab's gap, and serve only to compare states. Where a molecule has no bound empty level, its LUMO is a state of its box. The dipole is the whole cell's, and is positive where its positive end is on top.", "in_order": [{"state": "the surface before the step", "is": "a minimum", "energy_eV": 0.0, "lengths_Å": {"Ti126–H139": 3.12, "C136–H139": 1.09, "Ti126–N137": 1.88}, "bonded_neighbours_Å": {"Ti126": "N146 1.88, N128 1.88, N137 1.88, O119 1.95", "C136": "H139 1.09, H140 1.10, H141 1.10, N137 1.44", "N137": "C136 1.44, C138 1.45, Ti126 1.88", "H139": "C136 1.09"}, "bader_charges_e": {"Ti126": 2.07, "C136": 0.41, "N137": -1.21, "H139": 0.01}, "gap_eV": {"r²SCAN+rVV10": 1.12, "HSE06-D3(BJ)": 2.07}, "band_edges_from_the_vacuum_eV": {"r²SCAN+rVV10": {"highest_filled": -5.37, "lowest_empty": -4.25}, "HSE06-D3(BJ)": {"highest_filled": -6.0, "lowest_empty": -3.93}}, "dipole_e_Å": 0.47}, {"state": "the path's start", "is": "a minimum", "energy_eV": 0.12, "lengths_Å": {"Ti126–H139": 2.8, "C136–H139": 1.09, "Ti126–N137": 1.89}}, {"state": "the saddle", "is": "a saddle", "energy_eV": 2.15, "lengths_Å": {"Ti126–H139": 1.75, "C136–H139": 2.26, "Ti126–N137": 2.4}, "angles_deg": {"C136–H139–Ti126": 82, "N137–Ti126–H139": 80}, "imaginary_wavenumber_per_cm": 81, "bonded_neighbours_Å": {"Ti126": "H139 1.75, N146 1.86, N128 1.91, N137 2.40, O119 1.93, C136 2.67", "C136": "H140 1.09, H141 1.09, N137 1.28, Ti126 2.67", "N137": "C136 1.28, C138 1.45, Ti126 2.40", "H139": "Ti126 1.75"}, "bader_charges_e": {"Ti126": 2.04, "C136": 0.75, "N137": -1.29, "H139": -0.47}, "gap_eV": {"r²SCAN+rVV10": 0.89, "HSE06-D3(BJ)": 1.77}, "dipole_e_Å": 0.59}, {"state": "the path's end", "is": "a minimum", "energy_eV": 1.75, "lengths_Å": {"Ti126–H139": 1.73, "C136–H139": 2.75, "Ti126–N137": 2.3}, "bonded_neighbours_Å": {"Ti126": "H139 1.73, N146 1.87, N128 1.93, N137 2.30, O119 1.94, C147 2.66", "C136": "H140 1.08, H141 1.09, N137 1.27", "N137": "C136 1.27, C138 1.46, Ti126 2.30", "H139": "Ti126 1.73"}, "bader_charges_e": {"Ti126": 2.04, "C136": 0.79, "N137": -1.29, "H139": -0.48}, "gap_eV": {"r²SCAN+rVV10": 0.6, "HSE06-D3(BJ)": 1.47}, "dipole_e_Å": 0.51}, {"state": "the surface after the step", "is": "a minimum", "lengths_Å": {"Ti126–H139": 1.73}, "stiff_vibrations_per_cm": [1673], "bonded_neighbours_Å": {"Ti126": "H139 1.73, N146 1.86, N128 1.88, O119 1.88", "H139": "Ti126 1.73"}, "bader_charges_e": {"Ti126": 2.03, "H139": -0.52}, "gap_eV": {"r²SCAN+rVV10": 1.07, "HSE06-D3(BJ)": 2.0}, "band_edges_from_the_vacuum_eV": {"r²SCAN+rVV10": {"highest_filled": -5.55, "lowest_empty": -4.49}, "HSE06-D3(BJ)": {"highest_filled": -6.14, "lowest_empty": -4.15}}, "dipole_e_Å": 0.3}, {"state": "the leaving gas", "is": "a molecule of C₂H₅N", "bonded_neighbours_Å": {"C136": "H140 1.09, H141 1.10, N137 1.26", "N137": "C136 1.26, C138 1.44"}, "bader_charges_e": {"C136": 0.78, "N137": -1.21}, "homo_lumo_gap_eV": {"r²SCAN+rVV10": 4.95, "HSE06-D3(BJ)": 6.16}}]}, "structures": {"about": "Positions in Å of the reacting groups and the atoms that hold them, with the vacuum along +z. The slab is periodic in its plane, so two bonded atoms may be printed a cell apart. The minima and saddles are r²SCAN+rVV10's.", "the path's start": "O119 7.48 5.10 17.09; Ti126 7.17 5.65 18.90; N128 5.98 7.15 18.99; C136 9.65 7.09 18.95; N137 8.86 6.09 19.64; C138 9.54 5.55 20.79; H139 9.17 7.40 18.02; H140 10.64 6.69 18.68; H141 9.80 7.99 19.57; H142 10.50 5.11 20.51; H143 9.74 6.34 21.54; H144 8.94 4.77 21.27; N146 6.39 4.25 19.87; C147 6.15 4.64 21.25", "the saddle": "O119 7.47 5.14 17.10; Ti126 7.17 5.38 18.99; N128 5.80 6.70 19.05; C136 9.84 5.30 19.11; N137 9.24 4.17 19.06; C138 9.56 3.18 20.07; H139 8.12 6.46 20.00; H140 9.68 6.02 18.31; H141 10.59 5.55 19.87; H142 10.08 2.35 19.59; H143 10.20 3.58 20.87; H144 8.64 2.79 20.50; N146 6.35 3.99 19.92; C147 6.25 4.33 21.33", "the path's end": "O119 7.51 5.13 17.11; Ti126 7.17 5.62 18.96; N128 5.83 7.01 18.90; C136 10.29 5.15 19.36; N137 9.17 4.57 19.43; C138 9.15 3.15 19.76; H139 8.13 6.81 19.77; H140 10.32 6.22 19.14; H141 11.23 4.62 19.52; H142 8.57 2.61 19.01; H143 10.16 2.73 19.82; H144 8.64 3.02 20.72; N146 6.27 4.32 19.94; C147 6.31 4.76 21.32"}, "notes_on_the_results": {"doubts": ["The prepared surface is metastable. In r²SCAN+rVV10 the step before also gave a product 0.73 eV lower, in which a further proton or ligand had moved.", "At the saddle none of the step's own bonds is clearly forming or breaking: each is either well beyond a bond's length or little changed by the unstable mode, in which H141 moves most. So it's either a very loose saddle or that of another motion on the way, such as a group's turning. Values that rest on it are this path's, and a better path may lie lower."]}, "run_times": ["search for the lowest product with the learned potential PET-MAD and D3(BJ), 2 runs (153 to 163 atoms): 810 to 1,243 s each on 16 vCPUs (AMD EPYC).", "first guesses at the step's saddles with the learned potential PET-MAD and D3(BJ), 3 runs (153 to 163 atoms): 801 to 971 s each on 16 vCPUs (AMD EPYC).", "relaxations with a learned potential, and not DFT, 2 runs (145 to 153 atoms): 24 to 48 s each on one shared H100.", "checks of the proposed structures with the learned potential PET-MAD and D3(BJ), 4 runs (153 to 163 atoms): 94 to 315 s each on 8 vCPUs (AMD EPYC, Intel Xeon).", "r²SCAN+rVV10 relaxation in our DFT code, with the learned potential PET-MAD choosing the steps, 13 runs (126 to 153 atoms): 74 to 563 s each on 16 vCPUs (AMD EPYC, Intel Xeon).", "r²SCAN+rVV10 single point in our DFT code, with a search for lower electronic states, 19 runs (126 to 153 atoms): 214 to 2,169 s each on 16 vCPUs (AMD EPYC, AMD EPYC 9755, Intel Xeon, Intel Xeon 6975P-C).", "r²SCAN+rVV10 relaxation of a molecule in our DFT code, with the learned potential PET-MAD choosing the steps (37 atoms): 52 s on 16 vCPUs (AMD EPYC).", "r²SCAN+rVV10 single point of a molecule in our DFT code, with a search for lower electronic states (37 atoms): 44 s on 16 vCPUs (AMD EPYC).", "search for the step's paths with the learned potential PET-MAD and D3(BJ), 2 runs (153 atoms): 7,321 to 8,092 s each on 16 vCPUs (AMD EPYC).", "searches for saddles and their ends with a learned potential, and not DFT, 6 runs (153 atoms): 25 to 159 s each on one shared H100.", "turning groups about their bonds, with no energies, 2 runs: 3 s each on 4 vCPUs (Intel Xeon).", "r²SCAN+rVV10 search for saddles and their ends in our DFT code, with the learned potential PET-MAD choosing the steps, 2 runs (153 atoms): 5,434 to 6,759 s each on 16 vCPUs (AMD EPYC).", "r²SCAN+rVV10 relaxation of a molecule in our DFT code, with the learned potential PET-MAD choosing the steps, 2 runs (8 atoms): 17 to 23 s each on 8 vCPUs (AMD EPYC, Intel Xeon).", "r²SCAN+rVV10 single point of a molecule in our DFT code, with a search for lower electronic states, 2 runs (8 atoms): 38 to 92 s each on 8 vCPUs (AMD EPYC, Intel Xeon).", "rev-vdW-DF2 single point in our DFT code, with a search for lower electronic states, 2 runs (145 to 153 atoms): 306 to 424 s each on 16 vCPUs (AMD EPYC).", "RPBE single point in our DFT code, with a search for lower electronic states, 2 runs (145 to 153 atoms): 179 to 350 s each on 16 vCPUs (AMD EPYC).", "HSE06-D3(BJ) single point in our DFT code, with a search for lower electronic states (145 atoms): 48 s on one H100.", "rev-vdW-DF2 single point of a molecule in our DFT code, with a search for lower electronic states, 2 runs (8 atoms): 17 to 24 s each on 8 vCPUs (AMD EPYC, AMD EPYC 9755).", "RPBE single point of a molecule in our DFT code, with a search for lower electronic states, 2 runs (8 atoms): 10 to 11 s each on 8 vCPUs (AMD EPYC, AMD EPYC 9755).", "HSE06-D3(BJ) single point of a molecule in our DFT code, with a search for lower electronic states, 2 runs (8 atoms): 19 to 26 s each on 8 vCPUs (AMD EPYC, AMD EPYC 9755).", "HSE06-D3(BJ) single point in our DFT code, with a search for lower electronic states (153 atoms): 39 s on one H200.", "rev-vdW-DF2 single points on 3 structures in our DFT code, with a search for lower electronic states, 2 runs (153 atoms): 1,078 to 1,892 s each on 16 vCPUs (AMD EPYC, Intel Xeon).", "RPBE single points on 3 structures in our DFT code, with a search for lower electronic states, 2 runs (153 atoms): 944 to 1,310 s each on 16 vCPUs (AMD EPYC, Intel Xeon).", "HSE06-D3(BJ) single points on 3 structures in our DFT code, with a search for lower electronic states, 2 runs (153 atoms): 114 to 122 s each on one H100.", "r²SCAN+rVV10 force constants by finite differences in our DFT code, 8 runs (145 to 153 atoms): 886 to 6,558 s each on 16 vCPUs (AMD EPYC, AMD EPYC 9755, Intel Xeon).", "r²SCAN+rVV10 force constants by finite differences in our DFT code, 2 runs (8 atoms): 127 to 212 s each on 8 vCPUs (AMD EPYC, AMD EPYC 9755)."]}